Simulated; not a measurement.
{"formula": "Pd2AuZn9", "space_group": "P4/mmm", "property": "optical response and colour of a metal", "method": {"name": "r²SCAN", "program": "dft", "known_error": "In our tests on 21 metals, its reflectance near 633 nm missed the measured one by 4 percentage points in the median, but by 19 to 28 in copper, TiN and AuAl₂, and in an earlier test by 38 in VN."}, "notes": ["The spectrum is that of independent particles, without local fields or spin–orbit coupling. The free electrons' damping isn't calculated, but taken as 0.1 eV. The transitions between bands are smeared by 0.1 eV, and their lifetimes, which would smooth peaks and dips, are left out.", "A reflectance is a flat surface's at normal incidence, and the colour is that of its mirror reflection in daylight. They and ε are means over polarisations. The film is free-standing and has that mean ε, and the sunlight is AM1.5G. The sphere is far smaller than the wavelength, and a value for a range is a mean over photon energy.", "The lowest plasmon is taken as the first energy at which ε₁ rises through zero with an ε₂ under 2, or under 5 if that zero is sharp. The strongest peak of energy loss can lie far higher. Over 8 eV ε₁ often grazes zero, so the plasmon can be many eV wide, and another zero could have counted. Its energy hasn't been tested against measurement."], "values": {"unscreened_plasma_energy_of_free_electrons_eV": 8.35, "least_unscreened_plasma_energy_over_polarisations_eV": 8.04, "polarisation_of_plasmon_and_onset": "none, as they are those of the mean ε", "lowest_plasmon_eV": 13.18, "interband_onset_eV": null, "reflectance_percent": {"450 nm": 65, "550 nm": 69, "633 nm": 72, "650 nm": 73}, "permittivity_at_633_nm": {"ε1": -14, "ε2": 14}, "interband_ε2": {"0.5 eV": 59, "0.75 eV": 24, "1 eV": 9.5, "1.25 eV": 6.0, "1.5 eV": 11, "2 eV": 13, "3 eV": 8.4, "5 eV": 6.0}, "plasmonic_quality_−ε1/ε2_at_633_nm": 1.0, "colour_CIELAB": {"L*": 87, "a*": 0, "b*": 3, "C*": 3}, "sunlight_absorbed_by_an_opaque_piece_percent": 21, "daylight_through_a_10_nm_film_percent": 27, "width_of_hyperbolic_range_eV": 0.0, "absorption_of_a_small_sphere_in_water_um2_per_um3": {"400 to 700 nm": 18, "700 to 1350 nm": 2.5}, "mean_interband_ε2_from_800_to_2500_nm": 17}, "structure": {"cell": {"a": 3.876, "c": 11.324}, "sites": [["Pd", "2g", 0, 0, 0.3378], ["Au", "1a", 0, 0, 0], ["Zn", "1c", 0.5, 0.5, 0], ["Zn", "2e", 0, 0.5, 0.5], ["Zn", "2h", 0.5, 0.5, 0.335], ["Zn", "4i", 0, 0.5, 0.1726]], "relaxed_in": "r²SCAN", "starting_structure": "a calculated one from the Alexandria database"}, "ground_state": {"method": "r²SCAN", "program": "dft", "energy_above_hull_meV_per_atom": 28, "magnetic_order": "none"}, "notes_on_the_results": {"notes": ["The free electrons' plasma energy is 8.35 eV (8.5 across c and 8.0 along c). With the transitions between bands, the lowest plasmon lies at 13.18 eV, where the mean ε₁ rises through zero and ε₂, with the free electrons' part, is 1.4.", "Up to 8 eV, the mean ε₂ of the transitions between bands has a local peak of 14 at 1.8 eV. It is already over 1 at 0.3 eV, the lowest energy that is looked at, so no onset is given. A clear window, in which it stays under 1 just above the plasmon, is looked for only where the plasmon lies under 5 eV.", "The absorption of a small sphere of it in water has no strong, clear peak between 0.5 and 5 eV, but rises to 88 μm² per μm³ by 5 eV. The sphere's plasmon needs ε₁ near −3.5 and a small ε₂."]}, "run_times": {"this_property": ["r²SCAN single point with independent-particle optics (12 atoms, 384 k-points, 192-point k-mesh for the optics, 147 bands, k·p interpolation between the k-points): 1.9 min on 4 vCPUs (AMD EPYC)."]}}